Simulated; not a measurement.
{"formula": "CuCo4InSe8", "space_group": "F-43m", "property": "orbital make-up of the electronic states", "method": {"name": "r²SCAN, with Löwdin's projections of the states", "program": "our DFT code", "known_error": "In our tests on 61 crystals, our DFT code and VASP agreed within 0.05 eV on a centre and 1 point on a share nine times in ten, but another choice of orbitals often changes a share by 10 to 60% of itself, and typically moves a centre by 0.1 eV, or by 0.3 for an early metal's d and 0.7 for a metal's p."}, "notes": ["Our DFT code projects the states on free atoms' orbitals, made orthogonal by Löwdin's method, and our own script averages over energy, so counts and shares are approximate.", "A shell's centre is the mean energy of the middle 80% of its filled states, over all its element's atoms, and its marks are the means around their 10% and 90% points. Its count includes its share of the bonds, so a formally empty shell has one too.", "Energies are from the valence-band top, and states are counted down to −12 eV, or −17 for In 5s, In 5p and Se 4p. A shell may have gaps between its marks, so its centre is a mean and needn't be a level. Weight in a distant band can pull a mark far out, and the centre too.", "The shares of the highest filled and the lowest empty state are means over any states that are degenerate with them. Those within 0.3 eV can differ, since a flatter band nearby can outweigh that state.", "The rest of the states lies in shells that aren't named, such as most elements' outer s, or in no orbital, as between the atoms. Most metals' empty p shells aren't projected on, so their neighbours' counts and shares take in part of that weight.", "These states are calculated without spin–orbit coupling, which would split In 5p and Se 4p.", "The remaining notes are on the crystal's structure and ground state.", "r²SCAN puts Cu's and Ag's filled d levels too high, so such a compound's gap is typically 0.6 to 1.1 eV too narrow, and can close."], "values": {"filled_shells": {"Cu 3d": {"electrons_per_atom": 9.7, "centre_eV": -2.17, "lower_mark_eV": -3.5, "upper_mark_eV": -1.2}, "Co 3d": {"electrons_per_atom": 7.7, "centre_eV": -1.76, "lower_mark_eV": -3.8, "upper_mark_eV": -0.8}, "In 5s": {"electrons_per_atom": 1.0, "centre_eV": -7.0, "lower_mark_eV": -14.0, "upper_mark_eV": -2.7}, "In 5p": {"electrons_per_atom": 1.6, "centre_eV": null, "lower_mark_eV": null, "upper_mark_eV": -1.2}, "Se 4p": {"electrons_per_atom": 4.5, "centre_eV": -3.67, "lower_mark_eV": -6.0, "upper_mark_eV": -1.0}}, "shares_within_0.3_eV_of_the_valence_band_top_percent": {"Se 4p": 62, "Co 3d": 25, "Cu 3d": 8, "In 5p": 1, "the rest": 4}, "shares_within_0.3_eV_of_the_conduction_band_bottom_percent": {"Co 3d": 62, "Se 4p": 20, "In 5p": 3, "In 5s": 3, "Cu 3d": 2, "the rest": 11}, "shares_of_the_highest_filled_state_percent": {"Se 4p": 80, "Cu 3d": 10, "Co 3d": 5, "In 5p": 1, "the rest": 4}, "shares_of_the_lowest_empty_state_percent": {"Co 3d": 65, "Se 4p": 19, "In 5s": 4, "Cu 3d": 3, "the rest": 10}}, "structure": {"cell": {"a": 10.216}, "sites": [["Cu", "4a", 0, 0, 0], ["Co", "16e", 0.6277, 0.6277, 0.6277], ["In", "4c", 0.25, 0.25, 0.25], ["Se", "16e", 0.3935, 0.3935, 0.3935], ["Se", "16e", 0.8612, 0.8612, 0.8612]], "relaxed_in": "r²SCAN", "starting_structure": "a calculated one, made by putting other elements into a structure from the Materials Project or the Crystallography Open Database and relaxing it with the learned potential PET-OMat"}, "ground_state": {"method": "r²SCAN", "program": "our DFT code", "energy_above_hull_meV_per_atom": 29, "magnetic_order": "none"}, "notes_on_the_results": {"notes": ["Part of In 5p lies far down, among the s bands, which pull its lower mark down to −14.2 eV, and can pull its centre too, which comes out at −6.37 eV, so neither is given as a value."]}, "run_times": {"this_property": ["Our DFT code, r²SCAN single point with density of states (14 atoms, 5×5×5 k-mesh, 10×10×10 k-mesh for the density of states): 26 s on 16 vCPUs (AMD EPYC)."]}}